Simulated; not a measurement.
{"formula": "K2AgSb3O9", "space_group": "Pn-3", "property": "point defect", "of": {"defect": "Sb on Ag's site"}, "method": {"name": "HSE06 supercell at one k-point, with the atoms held where r²SCAN left them after a search in PBEsol, and corrected for its size", "program": "VASP 6.6.1, with our DFT code for the band gap and the permittivities, and pydefect 0.10.1 for the correction"}, "notes": ["Only the nearest neighbours are listed, so longer bonds may be left out.", "The remaining notes are on the crystal's structure and ground state.", "r²SCAN puts Cu's and Ag's filled d levels too high, so such a compound's gap is typically 0.8 to 1.5 eV too narrow, and can close.", "With spin–orbit coupling a gap in r²SCAN is usually too narrow, so it needn't be nearer the real one than the gap without."], "caution": "Some of these results are doubtful; see the notes after them.", "structure": {"origin_choice": 2, "cell": {"a": 9.528}, "sites": [["K", "8e", 0.3976, 0.3976, 0.3976], ["Ag", "4b", 0, 0, 0], ["Sb", "12g", 0.0912, 0.75, 0.25], ["O", "12f", 0.612, 0.25, 0.25], ["O", "24h", 0.0393, 0.0897, 0.7506]], "relaxed_in": "r²SCAN", "starting_structure": "a guess, made by putting other elements into another crystal's structure, and relaxing or resizing it with learned potentials"}, "values": {"host_band_gap_eV": 2.92, "stable_charges": [2, 1, 0], "further_charges_may_be_stable": true, "transition_levels": [{"charges": "+2/+1", "above_valence_band_eV": 1.41, "below_conduction_band_eV": 1.51}, {"charges": "+1/0", "above_valence_band_eV": null, "below_conduction_band_eV": null}]}, "ground_state": {"method": "r²SCAN", "program": "our DFT code", "energy_above_hull_meV_per_atom": 0, "magnetic_order": "none"}, "notes_on_the_results": {"notes": ["Charges from +4 to 0 were calculated, in a supercell of 60 atoms whose images lie 9.5 Å apart. There, at one mean-value k-point, away from Γ, VASP relaxed 17 defect structures with PBEsol, and then, with r²SCAN, the best at each charge that the defect held. A relaxation stops, often at its first step in the second functional, once it is predicted to gain under 4 meV more in the first or 8 meV in the second, and that gain is counted. One that runs out of steps may have up to 50 meV left. The size correction (after Kumagai and Oba) uses a static permittivity of 9.4.", "VASP then ran HSE06 on four of the defect's structures and on the perfect cell, with the atoms held. Those are the states that were stable in r²SCAN or might become so, and the hybrid hasn't tested any other charge. The valence-band top is the perfect cell's highest level, moved by r²SCAN's step from its k-point to the true top, and the gap of 2.9 eV is HSE06's by our DFT code. These values leave out spin–orbit coupling, which narrows the ground state's gap by 0.10 eV.", "As the Fermi level rises through the gap, the defect's charge goes from +2 to +1, then 0. (+2/+1) lies 1.41 eV above the valence-band top and 1.51 eV below the conduction-band bottom. (+1/0) isn't settled: at a charge of 0, a further electron may well be held like the one before it, but this method can't show by how much. It isn't known whether the defect can turn negative.", "Counting from the valence-band top, the study from r²SCAN's energies, in the same gap, has (+2/+1) at 1.47 eV; (+1/0) not settled.", "At a charge of +2, it has 6 O at 2.34 to 2.45 Å, where Ag had 6 O at 2.55 Å, and lies 0.3 Å off the site. At a charge of +1, with one unpaired electron and 75% of the atoms' spin on one Sb, it has 6 O at 2.46 to 2.50 Å, where Ag had 6 O at 2.55 Å.", "These further numbers aren't settled. By HSE06's own states, at +2, +1 and 0, (+1/0) lies 0.11 eV inside the conduction band.", "HSE06 often makes so wide a gap too narrow, by a few tenths of an eV or, in the widest, by over 2 eV, so levels may lie further from one edge or both than is given, and one just inside the true gap may be missed.", "The remaining notes are on the crystal's structure and ground state.", "The ground state's band edges weren't searched for again with spin–orbit coupling, so its gap with that may be too wide."], "on_the_method": {"known_error": "This sort of defect wasn't checked systematically, but donors' levels deeper than 0.1 eV were 0.3 eV from measured ones on average, and anion vacancies' 0.5 eV."}}, "run_times": {"this_property": ["Our DFT code, r²SCAN single point (60 atoms, 3×3×3 k-mesh): 11 s on 16 vCPUs (Intel Xeon).", "Our DFT code, HSE06 single point (60 atoms, 2×2×2 k-mesh): 3.0 min on 32 vCPUs (Intel Xeon).", "Our DFT code, r²SCAN single point with band energies (60 atoms, 3×3×3 k-mesh, bands at 4 k-points): 13 s on 16 vCPUs (Intel Xeon).", "Our DFT code, r²SCAN DFPT Γ-point phonons, permittivity and Born charges with their ground state (60 atoms, 3×3×3 k-mesh, further k-points of its own for the field's response): 6.6 min on 16 vCPUs (Intel Xeon).", "pydefect, finite-size charge corrections, 16 runs: 2 s each on 4 vCPUs, summing to 32 s.", "Its runs, timed or not, include those on the perfect crystal, and the semilocal search for the defect's structures."]}}